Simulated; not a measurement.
{"formula": "BiSnSe3", "space_group": "P2_1/m", "property": "optical response and colour of a metal", "method": {"name": "r²SCAN+rVV10", "program": "dft", "known_error": "In our tests on 21 metals, its reflectance near 633 nm missed the measured one by 4 percentage points in the median, but by 19 to 28 in copper, TiN and AuAl₂, and in an earlier test by 38 in VN."}, "notes": ["The spectrum is that of independent particles, without local fields or spin–orbit coupling. The free electrons' damping isn't calculated, but taken as 0.1 eV. The transitions between bands are smeared by 0.1 eV, and their lifetimes, which would smooth peaks and dips, are left out.", "A reflectance is a flat surface's at normal incidence, and the colour is that of its mirror reflection in daylight. They and ε are means over polarisations. The film is free-standing and has that mean ε, and the sunlight is AM1.5G. The sphere is far smaller than the wavelength, and a value for a range is a mean over photon energy.", "The lowest plasmon is taken as the first energy at which ε₁ rises through zero with an ε₂ under 2, or under 5 if that zero is sharp. The strongest peak of energy loss can lie far higher. Over 8 eV ε₁ often grazes zero, so the plasmon can be many eV wide, and another zero could have counted. Its energy hasn't been tested against measurement."], "structure": {"cell": {"a": 6.82, "b": 4.047, "c": 10.481, "beta": 98.55}, "sites": [["Bi", "2e", 0.1452, 0.25, 0.1459], ["Sn", "2e", 0.2709, 0.25, 0.5159], ["Se", "2e", 0.5428, 0.25, 0.3316], ["Se", "2e", 0.745, 0.25, 0.0191], ["Se", "2e", 0.9463, 0.25, 0.6504]], "relaxed_in": "r²SCAN+rVV10", "starting_structure": "a calculated one from the Alexandria database"}, "values": {"unscreened_plasma_energy_of_free_electrons_eV": 2.12, "least_unscreened_plasma_energy_over_polarisations_eV": 1.32, "polarisation_of_plasmon_and_onset": "in the direction in which the crystal conducts best", "lowest_plasmon_eV": 16.89, "interband_onset_eV": null, "reflectance_percent": {"450 nm": 45, "550 nm": 39, "633 nm": 37, "650 nm": 37}, "permittivity_at_633_nm": {"ε1": 12, "ε2": 8.8}, "interband_ε2": {"0.5 eV": 13, "0.75 eV": 4.0, "1 eV": 1.7, "1.25 eV": 5.7, "1.5 eV": 9.2, "2 eV": 8.6, "3 eV": 18, "5 eV": 8.4}, "colour_CIELAB": {"L*": 69, "a*": 0, "b*": -6, "C*": 6}, "sunlight_absorbed_by_an_opaque_piece_percent": 61, "daylight_through_a_10_nm_film_percent": 35, "width_of_hyperbolic_range_eV": 0.0, "absorption_of_a_small_sphere_in_water_um2_per_um3": {"400 to 700 nm": 6.9, "700 to 1350 nm": 2.9}, "mean_interband_ε2_from_800_to_2500_nm": 5.6}, "ground_state": {"method": "r²SCAN+rVV10", "program": "dft", "energy_above_hull_meV_per_atom": 68, "magnetic_order": "none"}, "notes_on_the_results": {"notes": ["The free electrons' plasma energy is 2.12 eV (2.7 at 3° from a, 2.2 along b and 1.3 nearly perpendicular to the ab plane). The plasmon is given for light polarised in the direction in which the crystal conducts best. That polarisation's ε₁ first rises through zero at 0.74 eV, but with an ε₂ of 9.4 that is too damped to count as a plasmon. The lowest zero that is sharp, or has little loss, is the plasmon at 16.89 eV.", "Up to 8 eV, the mean ε₂ of the transitions between bands has a local peak of 21 at 3.2 eV. For light polarised in the direction in which the crystal conducts best, the ε₂ of the transitions between bands is already over 1 at 0.3 eV, the lowest energy that is looked at, so no onset is given. A clear window, in which it stays under 1 just above the plasmon, is looked for only where the plasmon lies under 5 eV.", "At 633 nm, depending on the polarisation, the reflectance runs from 34 to 41%, a contrast of 7 points.", "Between 0.5 and 5 eV, a small sphere of it in water absorbs with its most prominent peak at 0.71 eV, where its cross-section for each volume is 8.6 μm² per μm³ and ε is −2.1 + 4.1i for the polarisation that absorbs most. By 5 eV that cross-section has risen further, to 66. The sphere's plasmon needs ε₁ near −3.5 and a small ε₂.", "From 3.43 eV to 4.42 eV, ε₁ is negative for one polarisation and positive for another, and that is the widest of several such stretches. But to count as hyperbolic it has to be larger in size than ε₂ in both, and no such range is 0.05 eV wide. Within that stretch it comes nearest at 3.72 eV, where ε is −5.8 + 23i nearly perpendicular to the ab plane and 3.1 + 14i at 5° from a."]}, "run_times": {"this_property": ["r²SCAN+rVV10 single point with independent-particle optics (10 atoms, 210 k-points, 78 empty bands): 30 min on 16 vCPUs (AMD EPYC)."]}}